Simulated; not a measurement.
{"formula": "RbSmP4O12", "space_group": "C2/c", "property": "phonon spectrum", "method": {"name": "harmonic phonons by finite displacements in r²SCAN", "program": "Our DFT code for the forces and phonopy 4.13 for the interpolation, with our own scripts for the force constants and sums", "known_error": "In our tests of r²SCAN on insulators without moments, the highest optical frequency at Γ, without any longitudinal shift, was typically 1.3% from the measured one (91 crystals) and the entropy at 298 K 1.2% (62), with nine in ten within about 6 and 4%, but one soft polar mode was 30% too low."}, "notes": ["The force constants are from frozen waves at 6 distinct wavevectors, on a superlattice that is at least 14 Å across.", "The LO–TO splitting is from Born charges and ε∞ found by perturbation theory in our DFT code with r²SCAN.", "The sums over the modes are given whether or not the crystal survives to each temperature, and leave out anharmonicity and thermal expansion.", "The sums also lack the part of the 4f electrons that are held in the core.", "An instability between the calculated wavevectors could be missed, as could a weak one to a uniform strain.", "The Debye temperature is that of a Debye spectrum with the same mean frequency, and can lie far from the usual one, which rests on the sound waves.", "The dispersion's lines are in the reciprocal axes of the conventional cell, and run from Γ up to the wave that doubles the primitive cell. A point with * is interpolated, which is least sure for the lowest branches, and can make a real mode imaginary. At ζ = 0 the longitudinal modes have their shift for that direction. Only the lowest and the highest modes are listed, and … stands for the rest.", "Wavevectors q are in the reciprocal axes of the conventional cell. After ≡ comes the shortest equivalent one.", "Our tests of these vibrations against measurement had no crystal with a partly filled 4f shell in the core.", "The remaining notes are on the crystal's structure and ground state.", "Sm is calculated as trivalent, with its 4f electrons held in the core, so their moment and levels are left out. Its PAW file is pslibrary's, regenerated with an added f projector that was set by agreement with VASP.", "Sm's empty 4f level may really lie below the conduction band, and narrow the gap.", "The gap in r²SCAN is usually too narrow, unless a real 4f level lies inside it."], "structure": {"cell": {"a": 7.867, "b": 12.746, "c": 10.599, "beta": 111.23}, "sites": [["Rb", "4e", 0, 0.1869, 0.25], ["Sm", "4e", 0, 0.8784, 0.25], ["P", "8f", 0.0391, 0.3337, 0.9909], ["P", "8f", 0.2181, 0.4766, 0.4407], ["O", "8f", 0.0608, 0.2517, 0.6087], ["O", "8f", 0.0668, 0.4322, 0.908], ["O", "8f", 0.1009, 0.3741, 0.4405], ["O", "8f", 0.1454, 0.0072, 0.4203], ["O", "8f", 0.2081, 0.3045, 0.1057], ["O", "8f", 0.2236, 0.0337, 0.6767]], "relaxed_in": "r²SCAN", "starting_structure": "a measured one from the Crystallography Open Database"}, "values": {"has_imaginary_modes": false, "highest_frequency_cm-1": 1353, "optical_frequencies_at_gamma_cm-1": [39, 40, 69, 73, 79, 81, 83, 85, 98, 108, 110, 118, 121, 126, 139, 140, 141, 148, 154, 157, 162, 167, 169, 176, 177, 181, 181, 185, 193, 220, 223, 232, 235, 239, 248, 253, 261, 300, 301, 310, 314, 318, 322, 333, 336, 339, 346, 356, 365, 384, 389, 399, 399, 457, 459, 460, 462, 471, 474, 476, 479, 493, 494, 496, 500, 528, 532, 540, 541, 574, 575, 577, 581, 673, 676, 689, 696, 722, 744, 791, 808, 910, 910, 991, 995, 1004, 1010, 1054, 1060, 1076, 1080, 1113, 1114, 1121, 1126, 1158, 1182, 1227, 1233, 1238, 1248, 1249, 1263, 1269, 1353], "frequencies_at_zone_boundary_cm-1": {"q = (0, 0, 1/2)": [31, 31, 51, 51, 55, 55, 74, 74, 79, 79, 91, 91, 105, 105, 121, 121, 125, 125, 143, 143, 152, 152, 163, 163, 168, 168, 178, 178, 182, 182, 202, 202, 221, 221, 236, 236, 247, 247, 258, 258, 300, 300, 313, 313, 321, 321, 335, 335, 344, 344, 360, 360, 386, 386, 399, 399, 458, 458, 460, 460, 473, 473, 479, 479, 493, 493, 498, 498, 530, 530, 540, 540, 574, 574, 579, 579, 675, 675, 693, 693, 739, 739, 800, 800, 910, 910, 993, 993, 1007, 1007, 1057, 1057, 1078, 1078, 1113, 1113, 1124, 1124, 1170, 1170, 1233, 1233, 1245, 1245, 1260, 1260, 1350, 1350], "q = (1/2, 1/2, 1/2)": [36, 40, 56, 62, 63, 66, 76, 77, 94, 96, 99, 100, 111, 112, 115, 120, 128, 129, 130, 140, 143, 152, 154, 156, 158, 166, 172, 175, 179, 181, 182, 193, 213, 215, 221, 232, 243, 245, 257, 265, 299, 305, 310, 318, 328, 330, 335, 339, 340, 344, 348, 362, 393, 394, 403, 406, 441, 452, 460, 462, 464, 472, 487, 488, 490, 495, 500, 529, 539, 540, 543, 548, 578, 579, 583, 583, 662, 667, 692, 704, 734, 735, 798, 803, 910, 910, 995, 1010, 1041, 1046, 1047, 1066, 1074, 1085, 1115, 1116, 1128, 1132, 1168, 1170, 1226, 1233, 1237, 1257, 1259, 1263, 1306, 1323], "q = (1, 0, 1/2) ≡ (0, 1, 1/2)": [39, 39, 55, 55, 70, 70, 79, 79, 92, 92, 104, 104, 108, 108, 115, 115, 133, 133, 139, 139, 143, 143, 151, 151, 160, 160, 178, 178, 185, 185, 189, 189, 214, 214, 231, 231, 246, 246, 258, 258, 300, 300, 315, 315, 316, 316, 323, 323, 359, 359, 360, 360, 382, 382, 397, 397, 454, 454, 463, 463, 467, 467, 487, 487, 500, 500, 518, 518, 539, 539, 552, 552, 578, 578, 581, 581, 664, 664, 704, 704, 731, 731, 796, 796, 910, 910, 1008, 1008, 1033, 1033, 1063, 1063, 1086, 1086, 1115, 1115, 1126, 1126, 1168, 1168, 1233, 1233, 1252, 1252, 1259, 1259, 1310, 1310], "q = (1/2, 1/2, 0)": [40, 40, 54, 63, 69, 70, 76, 82, 84, 93, 98, 103, 105, 111, 112, 116, 129, 131, 134, 141, 147, 152, 154, 157, 158, 161, 165, 174, 175, 185, 188, 197, 213, 216, 225, 229, 240, 250, 254, 263, 302, 307, 309, 320, 330, 331, 334, 335, 338, 344, 350, 363, 392, 393, 403, 406, 441, 452, 460, 462, 465, 472, 487, 488, 489, 495, 500, 528, 540, 540, 542, 547, 578, 579, 581, 587, 661, 670, 690, 706, 723, 743, 790, 808, 910, 910, 995, 1010, 1029, 1042, 1059, 1065, 1073, 1078, 1113, 1116, 1128, 1144, 1159, 1176, 1232, 1235, 1247, 1250, 1266, 1268, 1282, 1331], "q = (1, 0, 0) ≡ (0, 1, 0)": [40, 40, 58, 67, 70, 76, 80, 82, 85, 88, 89, 96, 115, 116, 117, 118, 124, 125, 134, 137, 138, 140, 147, 160, 169, 172, 173, 175, 179, 188, 190, 192, 212, 218, 224, 243, 244, 249, 253, 255, 300, 303, 311, 315, 316, 318, 320, 328, 351, 352, 364, 367, 381, 384, 396, 399, 453, 454, 462, 465, 466, 468, 486, 488, 498, 504, 514, 521, 536, 545, 545, 557, 577, 579, 580, 581, 661, 668, 696, 715, 720, 742, 785, 803, 910, 910, 1006, 1010, 1013, 1061, 1066, 1067, 1080, 1105, 1110, 1118, 1121, 1131, 1160, 1176, 1227, 1232, 1242, 1248, 1263, 1267, 1293, 1322]}, "dispersion_cm-1": {"(ζ, 0, 0)": {"ζ = 0": [0, 0, 0, 40, 46, 69, 73, 79, 81, 83, 85, 99, 108, 110, 118, 121, 126, "…", 1249, 1262, 1269, 1285, 1353], "ζ = 1/2*": [39, 42, 58, 61, 65, 67, 79, 83, 86, 96, 97, 98, 105, 113, 120, "…", 1248, 1266, 1269, 1283, 1331], "ζ = 1": [40, 40, 58, 67, 70, 76, 79, 82, 85, 88, 89, 96, 115, 116, 117, 118, "…", 1248, 1263, 1267, 1293, 1322]}, "(0, ζ, 0)": {"ζ = 0": [0, 0, 0, 39, 40, 69, 73, 79, 83, 83, 85, 98, 110, 111, 118, 121, 126, 139, "…", 1248, 1263, 1267, 1269, 1353], "ζ = 1/2*": [32, 39, 44, 48, 54, 74, 74, 82, 84, 86, 90, 100, 105, 114, 116, "…", 1248, 1263, 1268, 1278, 1340], "ζ = 1": [40, 40, 58, 67, 70, 76, 79, 82, 85, 88, 89, 96, 115, 116, 117, 118, "…", 1248, 1263, 1267, 1293, 1322]}, "(0, 0, ζ)": {"ζ = 0": [0, 0, 0, 40, 40, 69, 73, 79, 81, 84, 85, 99, 108, 110, 118, 121, 126, "…", 1248, 1249, 1269, 1346, 1353], "ζ = 1/4*": [22, 24, 40, 42, 43, 64, 69, 77, 82, 84, 87, 98, 99, 117, 117, "…", 1248, 1252, 1267, 1347, 1352], "ζ = 1/2": [31, 31, 51, 51, 55, 55, 74, 74, 79, 79, 91, 91, 105, 105, 121, 121, 125, 125, 143, 143, 152, 152, 163, 163, 168, 168, 178, 178, 182, 182, "…", 1170, 1170, 1233, 1233, 1245, 1245, 1260, 1260, 1350, 1350]}}, "density_of_states": {"bin_width_cm-1": 100, "percent_of_modes": [10, 19, 8, 13, 10, 9, 3, 4, 1, 2, 7, 6, 6, 1]}, "mean_frequency_cm-1": 504, "mean_frequency_by_element_cm-1": {"Rb": 73, "Sm": 139, "P": 641, "O": 525}, "debye_temperature_of_the_mean_frequency_K": 967, "widest_gap_cm-1": 101, "branch_groups": [{"branches": 40, "range_cm-1": [0, 265], "kinetic_energy_percent": {"O": 56, "Rb": 15, "Sm": 15, "P": 14}}, {"branches": 12, "range_cm-1": [298, 371], "kinetic_energy_percent": {"O": 88, "P": 11}}, {"branches": 4, "range_cm-1": [381, 406], "kinetic_energy_percent": {"O": 83, "P": 16}}, {"branches": 16, "range_cm-1": [441, 557], "kinetic_energy_percent": {"O": 74, "P": 26}}, {"branches": 4, "range_cm-1": [572, 592], "kinetic_energy_percent": {"O": 74, "P": 26}}, {"branches": 2, "range_cm-1": [660, 676], "kinetic_energy_percent": {"O": 58, "P": 42}}, {"branches": 4, "range_cm-1": [689, 746], "kinetic_energy_percent": {"P": 55, "O": 45}}, {"branches": 2, "range_cm-1": [785, 808], "kinetic_energy_percent": {"P": 70, "O": 30}}, {"branches": 2, "range_cm-1": [909, 910], "kinetic_energy_percent": {"O": 88, "P": 12}}, {"branches": 12, "range_cm-1": [991, 1145], "kinetic_energy_percent": {"O": 80, "P": 20}}, {"branches": 2, "range_cm-1": [1158, 1182], "kinetic_energy_percent": {"O": 70, "P": 30}}, {"branches": 8, "range_cm-1": [1226, 1353], "kinetic_energy_percent": {"O": 55, "P": 45}}], "zero_point_energy_meV_per_atom": 93.7, "vibrational_free_energy_meV_per_atom": {"50 K": 93, "100 K": 92, "200 K": 82, "298 K": 67, "600 K": -12, "1000 K": -167}, "vibrational_entropy_J_per_K_mol_atoms": {"50 K": 1.8, "100 K": 5.4, "200 K": 12.3, "298 K": 18.0, "600 K": 31.2, "1000 K": 42.7}, "isochoric_heat_capacity_J_per_K_mol_atoms": {"50 K": 3.3, "100 K": 7.3, "200 K": 12.7, "298 K": 16.1, "600 K": 21.3, "1000 K": 23.4}, "isochoric_specific_heat_at_298_K_J_per_g_K": 0.525, "mean_on_site_force_constant_N_per_m": {"Rb": 34, "Sm": 220, "P": 1035, "O": 387}, "rms_displacement_along_one_axis_at_298_K_Å": {"Rb": 0.165, "Sm": 0.076, "P": 0.082, "O": 0.109}, "rms_displacement_along_one_axis_at_0_K_Å": {"Rb": 0.057, "Sm": 0.032, "P": 0.042, "O": 0.061}, "rms_displacement_by_axis_at_298_K_Å": {"Rb": {"a": 0.221, "b": 0.121, "c": 0.128}, "Sm": {"a": 0.074, "b": 0.08, "c": 0.074}, "P": {"a": 0.074, "b": 0.088, "c": 0.081}, "O": {"a": 0.104, "b": 0.112, "c": 0.109}}}, "ground_state": {"method": "r²SCAN", "program": "our DFT code", "energy_above_hull_meV_per_atom": 0, "magnetic_order_without_4f_moments": "none"}, "notes_on_the_results": {"notes": ["The optical frequencies at Γ are without the shift of the longitudinal modes, which takes none above the highest.", "The zone's boundary is listed only where a wave doubles the cell. The softest mode there has 67% of its kinetic energy on Rb and 17% on O. Rb moves furthest."]}, "run_times": {"this_property": ["Our DFT code, r²SCAN single point (36 atoms, 24 k-points): 31 s on 4 vCPUs (AMD EPYC).", "Our DFT code, r²SCAN single point, 246 runs: from 15 s (36 atoms, 24 k-points) to 55 s (72 atoms, 12 k-points) on 16 vCPUs, summing to 2.0 h.", "Our DFT code, r²SCAN DFPT permittivity and Born charges with their ground state (36 atoms, 3×3×3 k-mesh): 3.7 min on 16 vCPUs (AMD EPYC).", "phonopy, phonon spectrum and thermal properties from given force constants (36 atoms): 12 s on 4 vCPUs (AMD EPYC).", "phonopy, phonon density of states from given force constants (36 atoms): 6 s on 4 vCPUs (AMD EPYC).", "phonopy, phonon dispersion from given force constants (36 atoms): 2 s on 4 vCPUs (AMD EPYC).", "Together these used 34 vCPU-hours."]}}